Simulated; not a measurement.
{"material": "amorphous Nb₀.₈Al₀.₂O₂.₃ on GaN", "family": "amorphous insulators on GaN and silicon carbide", "design": {"channel": "GaN", "host": "Nb", "guest": "Al", "share": 0.2, "nitrogen": 0}, "what": "one periodic stack of amorphous Nb₀.₈Al₀.₂O₂.₃ and GaN(0001), with two interfaces", "formula": "Al6Ga120Nb24H18N120O78", "method": "Quenched from the melt with the learned potential PET-MAD, and partly relaxed in r²SCAN with the channel's inner planes held. The barriers use this stack's line-up, HSE06 edges for the channel, and dielectric-dependent PBE0 edges for the vibrating glass. The channel is two mirrored halves, whose backs are capped with hydrogen and face each other across a gap.", "check_against_measurements": {"summary": "Barriers for holes were compared with 18 photoemission values from three groups, mostly of simple oxides on GaN. A change of insulator within one group's values was 0.63 eV off, against 1.03 eV for predicting no change, but among the metal oxides alone it was hardly better than predicting no change. Barriers for electrons failed the same check (1.6 eV off, no better than no change), and oxynitrides, the interface's own dipole and the other properties are unchecked.", "properties": {"barrier for holes": {"bar": "missed, with an error in a change of 0.63 eV, where 0.5 was allowed and predicting no change gives 1.03", "least_change_taken_as_resolved": "0.65 eV"}}, "failed": {"barrier for electrons": "an error in a change of 1.63 eV, against a bar of 0.50 and 1.60 for predicting no change"}}, "known_limit": "Against 12 measured cases on GaN and SiC, ten of this method's conduction edges were within about 0.8 eV, as often high as low. MgO's was about 3 eV too low, and that of an oxide of Al and Ti 1.5 eV too high. So a change in the barrier for electrons between insulators was no better than predicting none.", "caveats": ["By our own rule, a cell is partly crystallised if its cations' strongest Bragg peak is over half a perfect crystal's. Glassy ones have 0.15 to 0.4 of it, and some lie between.", "The hybrid's gaps of these glasses can miss those of real films by about 2 eV either way. Silica's is 9.9 eV against a measured 8.9 (Afanas'ev and Stesmans, 2000), and MgO's barriers on GaN are 2.3 eV for holes and 0.1 for electrons, against a measured 1.2 and 2.8 (Supardan and colleagues, 2019)."], "quench_ps": 13.8, "partly_crystallised": false, "strongest_bragg_peak_of_the_cations": 0.238, "barriers_ev": {"electrons": 0.674, "holes": 1.663}, "r2scan_gap_at_one_k_point_ev": 2.396, "largest_force_left_ev_angstrom": 0.094, "structure_from_learned_potential": {"lattice_angstrom": [[9.567, 5.524, 0.0], [-9.567, 5.524, 0.0], [0.0, 0.0, 49.675]], "sites_fractional": [["Ga", 0.0006, 0.5015, 0.5651], ["Ga", 0.1641, 0.8357, 0.5621], ["Ga", 0.9996, 0.0013, 0.5652], ["Ga", 0.1669, 0.3361, 0.5641], ["Ga", 0.334, 0.667, 0.5649], ["Ga", 0.329, 0.1677, 0.5659], ["Ga", 0.4991, 0.5013, 0.5654], ["Ga", 0.6662, 0.8314, 0.5648], ["Ga", 0.4979, 0.0004, 0.5651], ["Ga", 0.6698, 0.3375, 0.5646], ["Ga", 0.8339, 0.6684, 0.5636], ["Ga", 0.8365, 0.1712, 0.5649], ["N", 0.1679, 0.6685, 0.5518], ["N", 0.3336, 0.0041, 0.5518], ["N", 0.1642, 0.168, 0.5517], ["N", 0.3341, 0.5027, 0.5517], ["N", 0.5003, 0.8348, 0.5523], ["N", 0.4989, 0.333, 0.5531], ["N", 0.6658, 0.6648, 0.5513], ["N", 0.8324, 0.0011, 0.5527], ["N", 0.6655, 0.1666, 0.5531], ["N", 0.8358, 0.5029, 0.5511], ["N", 0.9986, 0.836, 0.5509], ["N", 0.0014, 0.3367, 0.5511], ["Ga", 0.1667, 0.666, 0.5125], ["Ga", 0.3339, 0.0013, 0.5126], ["Ga", 0.1663, 0.1667, 0.5127], ["Ga", 0.3336, 0.5004, 0.5126], ["Ga", 0.5, 0.8334, 0.5129], ["Ga", 0.4996, 0.3333, 0.5133], ["Ga", 0.6663, 0.666, 0.5125], ["Ga", 0.8334, 0.0002, 0.5131], ["Ga", 0.6667, 0.1667, 0.5131], ["Ga", 0.8341, 0.5005, 0.5124], ["Ga", 0.9994, 0.8337, 0.512], ["Ga", 0.0004, 0.334, 0.5124], ["N", 0.0, 0.5, 0.4997], ["N", 0.1667, 0.8333, 0.4997], ["N", 0.0, 0.0, 0.4997], ["N", 0.1667, 0.3333, 0.4997], ["N", 0.3333, 0.6667, 0.4997], ["N", 0.3333, 0.1667, 0.4997], ["N", 0.5, 0.5, 0.4997], ["N", 0.6667, 0.8333, 0.4997], ["N", 0.5, 0.0, 0.4997], ["N", 0.6667, 0.3333, 0.4997], ["N", 0.8333, 0.6667, 0.4997], ["N", 0.8333, 0.1667, 0.4997], ["Ga", 0.0, 0.5, 0.4603], ["Ga", 0.1667, 0.8333, 0.4603], ["Ga", 0.0, 0.0, 0.4603], ["Ga", 0.1667, 0.3333, 0.4603], ["Ga", 0.3333, 0.6667, 0.4603], ["Ga", 0.3333, 0.1667, 0.4603], ["Ga", 0.5, 0.5, 0.4603], ["Ga", 0.6667, 0.8333, 0.4603], ["Ga", 0.5, 0.0, 0.4603], ["Ga", 0.6667, 0.3333, 0.4603], ["Ga", 0.8333, 0.6667, 0.4603], ["Ga", 0.8333, 0.1667, 0.4603], ["N", 0.1667, 0.6667, 0.4474], ["N", 0.3333, 1.0, 0.4474], ["N", 0.1667, 0.1667, 0.4474], ["N", 0.3333, 0.5, 0.4474], ["N", 0.5, 0.8333, 0.4474], ["N", 0.5, 0.3333, 0.4474], ["N", 0.6667, 0.6667, 0.4474], ["N", 0.8333, 1.0, 0.4474], ["N", 0.6667, 0.1667, 0.4474], ["N", 0.8333, 0.5, 0.4474], ["N", 0.0, 0.8333, 0.4474], ["N", 1.0, 0.3333, 0.4474], ["Ga", 0.1667, 0.6667, 0.408], ["Ga", 0.3333, 1.0, 0.408], ["Ga", 0.1667, 0.1667, 0.408], ["Ga", 0.3333, 0.5, 0.408], ["Ga", 0.5, 0.8333, 0.408], ["Ga", 0.5, 0.3333, 0.408], ["Ga", 0.6667, 0.6667, 0.408], ["Ga", 0.8333, 1.0, 0.408], ["Ga", 0.6667, 0.1667, 0.408], ["Ga", 0.8333, 0.5, 0.408], ["Ga", 0.0, 0.8333, 0.408], ["Ga", 1.0, 0.3333, 0.408], ["N", 0.0, 0.5, 0.3951], ["N", 0.1667, 0.8333, 0.3951], ["N", 0.0, 0.0, 0.3951], ["N", 0.1667, 0.3333, 0.3951], ["N", 0.3333, 0.6667, 0.3951], ["N", 0.3333, 0.1667, 0.3951], ["N", 0.5, 0.5, 0.3951], ["N", 0.6667, 0.8333, 0.3951], ["N", 0.5, 0.0, 0.3951], ["N", 0.6667, 0.3333, 0.3951], ["N", 0.8333, 0.6667, 0.3951], ["N", 0.8333, 0.1667, 0.3951], ["Ga", 0.0, 0.5, 0.3557], ["Ga", 0.1667, 0.8333, 0.3557], ["Ga", 0.0, 0.0, 0.3557], ["Ga", 0.1667, 0.3333, 0.3557], ["Ga", 0.3333, 0.6667, 0.3557], ["Ga", 0.3333, 0.1667, 0.3557], ["Ga", 0.5, 0.5, 0.3557], ["Ga", 0.6667, 0.8333, 0.3557], ["Ga", 0.5, 0.0, 0.3557], ["Ga", 0.6667, 0.3333, 0.3557], ["Ga", 0.8333, 0.6667, 0.3557], ["Ga", 0.8333, 0.1667, 0.3557], ["N", 0.1667, 0.6667, 0.3428], ["N", 0.3333, 1.0, 0.3428], ["N", 0.1667, 0.1667, 0.3428], ["N", 0.3333, 0.5, 0.3428], ["N", 0.5, 0.8333, 0.3428], ["N", 0.5, 0.3333, 0.3428], ["N", 0.6667, 0.6667, 0.3428], ["N", 0.8333, 1.0, 0.3428], ["N", 0.6667, 0.1667, 0.3428], ["N", 0.8333, 0.5, 0.3428], ["N", 0.0, 0.8333, 0.3428], ["N", 1.0, 0.3333, 0.3428], ["H", 0.3333, 1.0, 0.3223], ["H", 0.1667, 0.1667, 0.3223], ["H", 0.3333, 0.5, 0.3223], ["H", 0.5, 0.8333, 0.3223], ["H", 0.6667, 0.6667, 0.3223], ["H", 0.6667, 0.1667, 0.3223], ["H", 0.8333, 0.5, 0.3223], ["H", 0.0, 0.8333, 0.3223], ["H", 1.0, 0.3333, 0.3223], ["Ga", 0.0029, 0.4975, 0.0029], ["Ga", 0.1649, 0.8235, 0.9984], ["Ga", 0.9994, 0.005, 0.9982], ["Ga", 0.1687, 0.3341, 0.0011], ["Ga", 0.3335, 0.6671, 0.0014], ["Ga", 0.3357, 0.1661, 0.9987], ["Ga", 0.499, 0.4976, 0.0006], ["Ga", 0.6652, 0.8357, 0.0006], ["Ga", 0.4968, 0.9992, 0.0003], ["Ga", 0.6694, 0.3344, 0.0021], ["Ga", 0.8309, 0.6634, 0.9969], ["Ga", 0.833, 0.1672, 0.0014], ["N", 0.1686, 0.6653, 0.0149], ["N", 0.3281, 0.9966, 0.0118], ["N", 0.1695, 0.1655, 0.0126], ["N", 0.3349, 0.5007, 0.0132], ["N", 0.499, 0.8351, 0.0138], ["N", 0.4997, 0.3314, 0.0136], ["N", 0.6666, 0.667, 0.0117], ["N", 0.8322, 0.9991, 0.0132], ["N", 0.6641, 0.1645, 0.013], ["N", 0.8365, 0.5032, 0.0132], ["N", 0.9985, 0.8332, 0.0097], ["N", 0.0013, 0.329, 0.0147], ["Ga", 0.1675, 0.6672, 0.0531], ["Ga", 0.3321, 0.9994, 0.0516], ["Ga", 0.1671, 0.166, 0.0518], ["Ga", 0.3335, 0.5001, 0.0524], ["Ga", 0.4999, 0.8337, 0.0526], ["Ga", 0.4991, 0.3326, 0.0524], ["Ga", 0.6673, 0.6668, 0.0516], ["Ga", 0.8337, 0.9999, 0.0522], ["Ga", 0.6662, 0.1659, 0.0524], ["Ga", 0.8341, 0.5014, 0.0524], ["Ga", 0.9998, 0.8333, 0.0506], ["Ga", 0.0006, 0.3326, 0.0531], ["N", 0.0, 0.5, 0.0652], ["N", 0.1667, 0.8333, 0.0652], ["N", 0.0, 0.0, 0.0652], ["N", 0.1667, 0.3333, 0.0652], ["N", 0.3333, 0.6667, 0.0652], ["N", 0.3333, 0.1667, 0.0652], ["N", 0.5, 0.5, 0.0652], ["N", 0.6667, 0.8333, 0.0652], ["N", 0.5, 0.0, 0.0652], ["N", 0.6667, 0.3333, 0.0652], ["N", 0.8333, 0.6667, 0.0652], ["N", 0.8333, 0.1667, 0.0652], ["Ga", 0.0, 0.5, 0.1046], ["Ga", 0.1667, 0.8333, 0.1046], ["Ga", 0.0, 0.0, 0.1046], ["Ga", 0.1667, 0.3333, 0.1046], ["Ga", 0.3333, 0.6667, 0.1046], ["Ga", 0.3333, 0.1667, 0.1046], ["Ga", 0.5, 0.5, 0.1046], ["Ga", 0.6667, 0.8333, 0.1046], ["Ga", 0.5, 0.0, 0.1046], ["Ga", 0.6667, 0.3333, 0.1046], ["Ga", 0.8333, 0.6667, 0.1046], ["Ga", 0.8333, 0.1667, 0.1046], ["N", 0.1667, 0.6667, 0.1175], ["N", 0.3333, 1.0, 0.1175], ["N", 0.1667, 0.1667, 0.1175], ["N", 0.3333, 0.5, 0.1175], ["N", 0.5, 0.8333, 0.1175], ["N", 0.5, 0.3333, 0.1175], ["N", 0.6667, 0.6667, 0.1175], ["N", 0.8333, 1.0, 0.1175], ["N", 0.6667, 0.1667, 0.1175], ["N", 0.8333, 0.5, 0.1175], ["N", 0.0, 0.8333, 0.1175], ["N", 1.0, 0.3333, 0.1175], ["Ga", 0.1667, 0.6667, 0.1568], ["Ga", 0.3333, 1.0, 0.1568], ["Ga", 0.1667, 0.1667, 0.1568], ["Ga", 0.3333, 0.5, 0.1568], ["Ga", 0.5, 0.8333, 0.1568], ["Ga", 0.5, 0.3333, 0.1568], ["Ga", 0.6667, 0.6667, 0.1568], ["Ga", 0.8333, 1.0, 0.1568], ["Ga", 0.6667, 0.1667, 0.1568], ["Ga", 0.8333, 0.5, 0.1568], ["Ga", 0.0, 0.8333, 0.1568], ["Ga", 1.0, 0.3333, 0.1568], ["N", 0.0, 0.5, 0.1697], ["N", 0.1667, 0.8333, 0.1697], ["N", 0.0, 0.0, 0.1697], ["N", 0.1667, 0.3333, 0.1697], ["N", 0.3333, 0.6667, 0.1697], ["N", 0.3333, 0.1667, 0.1697], ["N", 0.5, 0.5, 0.1697], ["N", 0.6667, 0.8333, 0.1697], ["N", 0.5, 0.0, 0.1697], ["N", 0.6667, 0.3333, 0.1697], ["N", 0.8333, 0.6667, 0.1697], ["N", 0.8333, 0.1667, 0.1697], ["Ga", 0.0, 0.5, 0.2091], ["Ga", 0.1667, 0.8333, 0.2091], ["Ga", 0.0, 0.0, 0.2091], ["Ga", 0.1667, 0.3333, 0.2091], ["Ga", 0.3333, 0.6667, 0.2091], ["Ga", 0.3333, 0.1667, 0.2091], ["Ga", 0.5, 0.5, 0.2091], ["Ga", 0.6667, 0.8333, 0.2091], ["Ga", 0.5, 0.0, 0.2091], ["Ga", 0.6667, 0.3333, 0.2091], ["Ga", 0.8333, 0.6667, 0.2091], ["Ga", 0.8333, 0.1667, 0.2091], ["N", 0.1667, 0.6667, 0.222], ["N", 0.3333, 1.0, 0.222], ["N", 0.1667, 0.1667, 0.222], ["N", 0.3333, 0.5, 0.222], ["N", 0.5, 0.8333, 0.222], ["N", 0.5, 0.3333, 0.222], ["N", 0.6667, 0.6667, 0.222], ["N", 0.8333, 1.0, 0.222], ["N", 0.6667, 0.1667, 0.222], ["N", 0.8333, 0.5, 0.222], ["N", 0.0, 0.8333, 0.222], ["N", 1.0, 0.3333, 0.222], ["H", 0.3333, 1.0, 0.2426], ["H", 0.1667, 0.1667, 0.2426], ["H", 0.3333, 0.5, 0.2426], ["H", 0.5, 0.8333, 0.2426], ["H", 0.6667, 0.6667, 0.2426], ["H", 0.6667, 0.1667, 0.2426], ["H", 0.8333, 0.5, 0.2426], ["H", 0.0, 0.8333, 0.2426], ["H", 1.0, 0.3333, 0.2426], ["O", 0.4935, 0.9669, 0.9145], ["O", 0.0705, 0.9705, 0.8691], ["O", 0.9555, 0.8597, 0.9196], ["Al", 0.9668, 0.3152, 0.8949], ["Nb", 0.0848, 0.8415, 0.7463], ["Nb", 0.6628, 0.6821, 0.6277], ["O", 0.1113, 0.8813, 0.7082], ["O", 0.2851, 0.8582, 0.7466], ["Nb", 0.4938, 0.8249, 0.9419], ["Nb", 0.8018, 0.4812, 0.8661], ["Nb", 0.8303, 0.4985, 0.6253], ["O", 0.0962, 0.7477, 0.784], ["O", 0.0062, 0.6301, 0.9213], ["O", 0.1398, 0.7951, 0.837], ["O", 0.1744, 0.349, 0.6013], ["O", 0.3675, 0.8078, 0.8637], ["O", 0.1683, 0.1774, 0.9215], ["O", 0.9969, 0.7006, 0.6406], ["O", 0.8535, 0.3744, 0.8867], ["Nb", 0.096, 0.7795, 0.6743], ["Nb", 0.2494, 0.7404, 0.7747], ["O", 0.8791, 0.3841, 0.6468], ["O", 0.4849, 0.5131, 0.6022], ["Al", 0.8822, 0.9133, 0.7846], ["Al", 0.2659, 0.7422, 0.835], ["Nb", 0.4296, 0.2985, 0.8845], ["O", 0.1172, 0.9731, 0.6472], ["O", 0.7277, 0.5478, 0.9127], ["O", 0.2067, 0.5592, 0.8329], ["O", 0.0405, 0.4835, 0.9681], ["O", 0.5586, 0.2585, 0.9201], ["O", 0.4944, 0.6328, 0.6475], ["Nb", 0.9969, 0.8269, 0.8431], ["Nb", 0.3707, 0.5007, 0.7749], ["Nb", 0.9964, 0.3324, 0.6261], ["O", 0.9005, 0.647, 0.6881], ["O", 0.362, 0.8087, 0.8051], ["O", 0.7134, 0.8553, 0.797], ["Nb", 0.947, 0.5342, 0.7082], ["Al", 0.3115, 0.306, 0.9457], ["O", 0.0748, 0.4059, 0.9225], ["O", 0.3581, 0.1835, 0.9606], ["O", 0.5949, 0.3841, 0.8654], ["O", 0.2421, 0.5625, 0.7687], ["O", 0.4645, 0.5542, 0.8102], ["O", 0.0252, 0.1901, 0.6412], ["O", 0.9045, 0.1496, 0.9108], ["O", 0.1865, 0.329, 0.9637], ["O", 0.3524, 0.679, 0.964], ["Nb", 0.4263, 0.0705, 0.9304], ["O", 0.3098, 0.6923, 0.9156], ["O", 0.189, 0.0248, 0.7687], ["O", 0.2921, 0.158, 0.6022], ["O", 0.5703, 0.7731, 0.9127], ["O", 0.3429, 0.107, 0.8921], ["O", 0.9206, 0.8341, 0.7579], ["Nb", 0.4316, 0.7139, 0.8843], ["O", 0.3246, 0.6727, 0.6034], ["O", 0.1884, 0.2906, 0.8138], ["O", 0.0051, 0.6396, 0.7403], ["O", 0.4746, 0.989, 0.9625], ["O", 0.1607, 0.8333, 0.6], ["O", 0.6388, 0.8579, 0.9644], ["O", 0.1599, 0.7585, 0.964], ["Nb", 0.6171, 0.436, 0.9414], ["O", 0.6797, 0.3549, 0.9655], ["O", 0.3048, 0.3167, 0.645], ["O", 0.0113, 0.9879, 0.6022], ["Nb", 0.6325, 0.717, 0.823], ["O", 0.5876, 0.7667, 0.855], ["O", 0.428, 0.3902, 0.9173], ["O", 0.7964, 0.6331, 0.96], ["O", 0.659, 0.7985, 0.6008], ["O", 0.0546, 0.3132, 0.865], ["Nb", 0.1361, 0.6099, 0.9408], ["O", 0.8295, 0.3588, 0.7117], ["O", 0.2811, 0.8457, 0.6537], ["O", 0.8504, 0.1969, 0.9648], ["O", 0.846, 0.6805, 0.601], ["O", 0.3052, 0.2948, 0.8603], ["O", 0.5052, 0.5933, 0.7533], ["O", 0.4596, 0.9719, 0.6024], ["Nb", 0.1514, 0.1544, 0.7842], ["O", 0.9739, 0.0939, 0.7739], ["O", 0.6966, 0.5291, 0.6414], ["O", 0.228, 0.9477, 0.9282], ["Al", 0.9736, 0.8343, 0.6226], ["O", 0.1777, 0.4823, 0.6432], ["O", 0.9891, 0.0531, 0.963], ["Nb", 0.3345, 0.4827, 0.6295], ["Nb", 0.1215, 0.0025, 0.907], ["O", 0.3499, 0.5319, 0.8734], ["O", 0.8721, 0.2083, 0.6008], ["Nb", 0.1611, 0.1375, 0.6285], ["O", 0.996, 0.4967, 0.6022], ["O", 0.8416, 0.4582, 0.8339], ["O", 0.9109, 0.6833, 0.8703], ["O", 0.1273, 0.6416, 0.6879], ["O", 0.7069, 0.3737, 0.6007], ["O", 0.2799, 0.3081, 0.7632], ["O", 0.7863, 0.7012, 0.8293], ["Al", 0.8827, 0.6826, 0.9279], ["Nb", 0.991, 0.2039, 0.9441], ["O", 0.0001, 0.9436, 0.8124], ["Nb", 0.305, 0.8237, 0.6176], ["Nb", 0.2113, 0.4015, 0.8454], ["O", 0.4849, 0.465, 0.9633], ["O", 0.8252, 0.8147, 0.6427]]}, "structure_after_r2scan": {"lattice_angstrom": [[9.567, 5.524, 0.0], [-9.567, 5.524, 0.0], [0.0, 0.0, 49.675]], "sites_fractional": [["Ga", 0.9988, 0.5003, 0.5652], ["Ga", 0.1643, 0.834, 0.5624], ["Ga", 0.9985, 0.9996, 0.5652], ["Ga", 0.1654, 0.3347, 0.5638], ["Ga", 0.3325, 0.6656, 0.5644], ["Ga", 0.328, 0.1668, 0.5658], ["Ga", 0.4978, 0.5005, 0.5653], ["Ga", 0.6651, 0.8306, 0.5648], ["Ga", 0.4968, 0.999, 0.5655], ["Ga", 0.6685, 0.3368, 0.5647], ["Ga", 0.8331, 0.6677, 0.5641], ["Ga", 0.835, 0.1696, 0.5647], ["N", 0.1664, 0.6666, 0.5517], ["N", 0.333, 0.0029, 0.552], ["N", 0.163, 0.1667, 0.5516], ["N", 0.3329, 0.5013, 0.5515], ["N", 0.4992, 0.834, 0.5523], ["N", 0.4977, 0.3325, 0.5531], ["N", 0.6652, 0.6642, 0.5515], ["N", 0.8316, 0.9999, 0.5526], ["N", 0.664, 0.1657, 0.5531], ["N", 0.8346, 0.5024, 0.5513], ["N", 0.9986, 0.8345, 0.5512], ["N", 0.0001, 0.3359, 0.5511], ["Ga", 0.1663, 0.6658, 0.5125], ["Ga", 0.3339, 0.0012, 0.5127], ["Ga", 0.1661, 0.1665, 0.5127], ["Ga", 0.3335, 0.5003, 0.5125], ["Ga", 0.5, 0.8335, 0.5129], ["Ga", 0.4995, 0.3333, 0.5133], ["Ga", 0.6664, 0.666, 0.5126], ["Ga", 0.8333, 0.0, 0.513], ["Ga", 0.6662, 0.1664, 0.5131], ["Ga", 0.834, 0.5007, 0.5125], ["Ga", 0.9994, 0.8335, 0.5122], ["Ga", 0.0003, 0.3341, 0.5124], ["N", 0.0, 0.5, 0.4997], ["N", 0.1667, 0.8333, 0.4997], ["N", 0.0, 0.0, 0.4997], ["N", 0.1667, 0.3333, 0.4997], ["N", 0.3333, 0.6667, 0.4997], ["N", 0.3333, 0.1667, 0.4997], ["N", 0.5, 0.5, 0.4997], ["N", 0.6667, 0.8333, 0.4997], ["N", 0.5, 0.0, 0.4997], ["N", 0.6667, 0.3333, 0.4997], ["N", 0.8333, 0.6667, 0.4997], ["N", 0.8333, 0.1667, 0.4997], ["Ga", 0.0, 0.5, 0.4603], ["Ga", 0.1667, 0.8333, 0.4603], ["Ga", 0.0, 0.0, 0.4603], ["Ga", 0.1667, 0.3333, 0.4603], ["Ga", 0.3333, 0.6667, 0.4603], ["Ga", 0.3333, 0.1667, 0.4603], ["Ga", 0.5, 0.5, 0.4603], ["Ga", 0.6667, 0.8333, 0.4603], ["Ga", 0.5, 0.0, 0.4603], ["Ga", 0.6667, 0.3333, 0.4603], ["Ga", 0.8333, 0.6667, 0.4603], ["Ga", 0.8333, 0.1667, 0.4603], ["N", 0.1667, 0.6667, 0.4474], ["N", 0.3333, 1.0, 0.4474], ["N", 0.1667, 0.1667, 0.4474], ["N", 0.3333, 0.5, 0.4474], ["N", 0.5, 0.8333, 0.4474], ["N", 0.5, 0.3333, 0.4474], ["N", 0.6667, 0.6667, 0.4474], ["N", 0.8333, 1.0, 0.4474], ["N", 0.6667, 0.1667, 0.4474], ["N", 0.8333, 0.5, 0.4474], ["N", 0.0, 0.8333, 0.4474], ["N", 1.0, 0.3333, 0.4474], ["Ga", 0.1667, 0.6667, 0.408], ["Ga", 0.3333, 1.0, 0.408], ["Ga", 0.1667, 0.1667, 0.408], ["Ga", 0.3333, 0.5, 0.408], ["Ga", 0.5, 0.8333, 0.408], ["Ga", 0.5, 0.3333, 0.408], ["Ga", 0.6667, 0.6667, 0.408], ["Ga", 0.8333, 1.0, 0.408], ["Ga", 0.6667, 0.1667, 0.408], ["Ga", 0.8333, 0.5, 0.408], ["Ga", 0.0, 0.8333, 0.408], ["Ga", 1.0, 0.3333, 0.408], ["N", 0.0, 0.5, 0.3951], ["N", 0.1667, 0.8333, 0.3951], ["N", 0.0, 0.0, 0.3951], ["N", 0.1667, 0.3333, 0.3951], ["N", 0.3333, 0.6667, 0.3951], ["N", 0.3333, 0.1667, 0.3951], ["N", 0.5, 0.5, 0.3951], ["N", 0.6667, 0.8333, 0.3951], ["N", 0.5, 0.0, 0.3951], ["N", 0.6667, 0.3333, 0.3951], ["N", 0.8333, 0.6667, 0.3951], ["N", 0.8333, 0.1667, 0.3951], ["Ga", 0.0, 0.5, 0.3557], ["Ga", 0.1667, 0.8333, 0.3557], ["Ga", 0.0, 0.0, 0.3557], ["Ga", 0.1667, 0.3333, 0.3557], ["Ga", 0.3333, 0.6667, 0.3557], ["Ga", 0.3333, 0.1667, 0.3557], ["Ga", 0.5, 0.5, 0.3557], ["Ga", 0.6667, 0.8333, 0.3557], ["Ga", 0.5, 0.0, 0.3557], ["Ga", 0.6667, 0.3333, 0.3557], ["Ga", 0.8333, 0.6667, 0.3557], ["Ga", 0.8333, 0.1667, 0.3557], ["N", 0.1667, 0.6667, 0.3428], ["N", 0.3333, 1.0, 0.3428], ["N", 0.1667, 0.1667, 0.3428], ["N", 0.3333, 0.5, 0.3428], ["N", 0.5, 0.8333, 0.3428], ["N", 0.5, 0.3333, 0.3428], ["N", 0.6667, 0.6667, 0.3428], ["N", 0.8333, 1.0, 0.3428], ["N", 0.6667, 0.1667, 0.3428], ["N", 0.8333, 0.5, 0.3428], ["N", 0.0, 0.8333, 0.3428], ["N", 1.0, 0.3333, 0.3428], ["H", 0.3333, 1.0, 0.3223], ["H", 0.1667, 0.1667, 0.3223], ["H", 0.3333, 0.5, 0.3223], ["H", 0.5, 0.8333, 0.3223], ["H", 0.6667, 0.6667, 0.3223], ["H", 0.6667, 0.1667, 0.3223], ["H", 0.8333, 0.5, 0.3223], ["H", 0.0, 0.8333, 0.3223], ["H", 1.0, 0.3333, 0.3223], ["Ga", 0.0048, 0.4976, 0.0027], ["Ga", 0.1653, 0.8236, 0.9985], ["Ga", 0.0009, 0.0061, 0.998], ["Ga", 0.1706, 0.3346, 0.001], ["Ga", 0.3347, 0.6674, 0.0012], ["Ga", 0.3377, 0.1666, 0.9984], ["Ga", 0.5005, 0.498, 0.0008], ["Ga", 0.6662, 0.8353, 0.0007], ["Ga", 0.498, 0.9993, 0.0002], ["Ga", 0.6705, 0.3348, 0.002], ["Ga", 0.8324, 0.6636, 0.997], ["Ga", 0.8347, 0.1676, 0.0007], ["N", 0.1699, 0.6656, 0.0148], ["N", 0.3295, 0.9969, 0.0116], ["N", 0.1716, 0.1663, 0.0124], ["N", 0.3365, 0.5013, 0.0132], ["N", 0.5001, 0.8356, 0.0137], ["N", 0.5012, 0.3316, 0.0135], ["N", 0.6682, 0.6672, 0.0117], ["N", 0.8333, 0.9998, 0.0129], ["N", 0.6659, 0.165, 0.0128], ["N", 0.8382, 0.5033, 0.013], ["N", 0.9994, 0.834, 0.0097], ["N", 0.0026, 0.3288, 0.0145], ["Ga", 0.1675, 0.6672, 0.053], ["Ga", 0.3322, 0.9996, 0.0515], ["Ga", 0.1674, 0.1662, 0.0517], ["Ga", 0.3335, 0.5002, 0.0525], ["Ga", 0.4999, 0.8338, 0.0526], ["Ga", 0.4993, 0.3325, 0.0524], ["Ga", 0.6674, 0.6668, 0.0517], ["Ga", 0.8338, 0.0002, 0.0521], ["Ga", 0.6665, 0.166, 0.0523], ["Ga", 0.8343, 0.5015, 0.0523], ["Ga", 0.9998, 0.8335, 0.0507], ["Ga", 0.0006, 0.3325, 0.053], ["N", 0.0, 0.5, 0.0652], ["N", 0.1667, 0.8333, 0.0652], ["N", 0.0, 0.0, 0.0652], ["N", 0.1667, 0.3333, 0.0652], ["N", 0.3333, 0.6667, 0.0652], ["N", 0.3333, 0.1667, 0.0652], ["N", 0.5, 0.5, 0.0652], ["N", 0.6667, 0.8333, 0.0652], ["N", 0.5, 0.0, 0.0652], ["N", 0.6667, 0.3333, 0.0652], ["N", 0.8333, 0.6667, 0.0652], ["N", 0.8333, 0.1667, 0.0652], ["Ga", 0.0, 0.5, 0.1046], ["Ga", 0.1667, 0.8333, 0.1046], ["Ga", 0.0, 0.0, 0.1046], ["Ga", 0.1667, 0.3333, 0.1046], ["Ga", 0.3333, 0.6667, 0.1046], ["Ga", 0.3333, 0.1667, 0.1046], ["Ga", 0.5, 0.5, 0.1046], ["Ga", 0.6667, 0.8333, 0.1046], ["Ga", 0.5, 0.0, 0.1046], ["Ga", 0.6667, 0.3333, 0.1046], ["Ga", 0.8333, 0.6667, 0.1046], ["Ga", 0.8333, 0.1667, 0.1046], ["N", 0.1667, 0.6667, 0.1175], ["N", 0.3333, 1.0, 0.1175], ["N", 0.1667, 0.1667, 0.1175], ["N", 0.3333, 0.5, 0.1175], ["N", 0.5, 0.8333, 0.1175], ["N", 0.5, 0.3333, 0.1175], ["N", 0.6667, 0.6667, 0.1175], ["N", 0.8333, 1.0, 0.1175], ["N", 0.6667, 0.1667, 0.1175], ["N", 0.8333, 0.5, 0.1175], ["N", 0.0, 0.8333, 0.1175], ["N", 1.0, 0.3333, 0.1175], ["Ga", 0.1667, 0.6667, 0.1568], ["Ga", 0.3333, 1.0, 0.1568], ["Ga", 0.1667, 0.1667, 0.1568], ["Ga", 0.3333, 0.5, 0.1568], ["Ga", 0.5, 0.8333, 0.1568], ["Ga", 0.5, 0.3333, 0.1568], ["Ga", 0.6667, 0.6667, 0.1568], ["Ga", 0.8333, 1.0, 0.1568], ["Ga", 0.6667, 0.1667, 0.1568], ["Ga", 0.8333, 0.5, 0.1568], ["Ga", 0.0, 0.8333, 0.1568], ["Ga", 1.0, 0.3333, 0.1568], ["N", 0.0, 0.5, 0.1697], ["N", 0.1667, 0.8333, 0.1697], ["N", 0.0, 0.0, 0.1697], ["N", 0.1667, 0.3333, 0.1697], ["N", 0.3333, 0.6667, 0.1697], ["N", 0.3333, 0.1667, 0.1697], ["N", 0.5, 0.5, 0.1697], ["N", 0.6667, 0.8333, 0.1697], ["N", 0.5, 0.0, 0.1697], ["N", 0.6667, 0.3333, 0.1697], ["N", 0.8333, 0.6667, 0.1697], ["N", 0.8333, 0.1667, 0.1697], ["Ga", 0.0, 0.5, 0.2091], ["Ga", 0.1667, 0.8333, 0.2091], ["Ga", 0.0, 0.0, 0.2091], ["Ga", 0.1667, 0.3333, 0.2091], ["Ga", 0.3333, 0.6667, 0.2091], ["Ga", 0.3333, 0.1667, 0.2091], ["Ga", 0.5, 0.5, 0.2091], ["Ga", 0.6667, 0.8333, 0.2091], ["Ga", 0.5, 0.0, 0.2091], ["Ga", 0.6667, 0.3333, 0.2091], ["Ga", 0.8333, 0.6667, 0.2091], ["Ga", 0.8333, 0.1667, 0.2091], ["N", 0.1667, 0.6667, 0.222], ["N", 0.3333, 1.0, 0.222], ["N", 0.1667, 0.1667, 0.222], ["N", 0.3333, 0.5, 0.222], ["N", 0.5, 0.8333, 0.222], ["N", 0.5, 0.3333, 0.222], ["N", 0.6667, 0.6667, 0.222], ["N", 0.8333, 1.0, 0.222], ["N", 0.6667, 0.1667, 0.222], ["N", 0.8333, 0.5, 0.222], ["N", 0.0, 0.8333, 0.222], ["N", 1.0, 0.3333, 0.222], ["H", 0.3333, 1.0, 0.2426], ["H", 0.1667, 0.1667, 0.2426], ["H", 0.3333, 0.5, 0.2426], ["H", 0.5, 0.8333, 0.2426], ["H", 0.6667, 0.6667, 0.2426], ["H", 0.6667, 0.1667, 0.2426], ["H", 0.8333, 0.5, 0.2426], ["H", 0.0, 0.8333, 0.2426], ["H", 1.0, 0.3333, 0.2426], ["O", 0.5016, 0.9744, 0.9138], ["O", 0.0759, 0.9762, 0.8695], ["O", 0.9657, 0.8641, 0.9202], ["Al", 0.9863, 0.324, 0.8936], ["Nb", 0.059, 0.795, 0.7474], ["Nb", 0.6558, 0.6805, 0.6277], ["O", 0.0818, 0.8363, 0.7082], ["O", 0.2715, 0.8457, 0.7445], ["Nb", 0.4971, 0.8285, 0.942], ["Nb", 0.8121, 0.4861, 0.8666], ["Nb", 0.8237, 0.4968, 0.6259], ["O", 0.0969, 0.7046, 0.781], ["O", 0.0077, 0.628, 0.9214], ["O", 0.1275, 0.7954, 0.8337], ["O", 0.1707, 0.3455, 0.601], ["O", 0.3495, 0.815, 0.8634], ["O", 0.1762, 0.1822, 0.9215], ["O", 0.9915, 0.6988, 0.641], ["O", 0.8691, 0.3788, 0.8854], ["Nb", 0.0864, 0.7435, 0.6757], ["Nb", 0.273, 0.7439, 0.7733], ["O", 0.8709, 0.3772, 0.6462], ["O", 0.4816, 0.5123, 0.6021], ["Al", 0.8689, 0.8967, 0.7851], ["Al", 0.2583, 0.7491, 0.8335], ["Nb", 0.4407, 0.3046, 0.8845], ["O", 0.1126, 0.9749, 0.6465], ["O", 0.7334, 0.5508, 0.9125], ["O", 0.2091, 0.5688, 0.8303], ["O", 0.0459, 0.4839, 0.968], ["O", 0.5642, 0.2654, 0.9189], ["O", 0.4866, 0.6306, 0.647], ["Nb", 0.9899, 0.8268, 0.8446], ["Nb", 0.3639, 0.4672, 0.7801], ["Nb", 0.9897, 0.3286, 0.6259], ["O", 0.8854, 0.5899, 0.6847], ["O", 0.3649, 0.8287, 0.8049], ["O", 0.6966, 0.8316, 0.7962], ["Nb", 0.9368, 0.4935, 0.7082], ["Al", 0.3182, 0.3106, 0.9456], ["O", 0.0879, 0.4135, 0.9221], ["O", 0.3644, 0.1867, 0.9603], ["O", 0.6057, 0.383, 0.8654], ["O", 0.2997, 0.5866, 0.7666], ["O", 0.4454, 0.547, 0.8173], ["O", 0.0206, 0.189, 0.641], ["O", 0.9203, 0.1586, 0.9099], ["O", 0.192, 0.3311, 0.9637], ["O", 0.3522, 0.6807, 0.9638], ["Nb", 0.4345, 0.077, 0.9301], ["O", 0.3121, 0.7059, 0.9159], ["O", 0.1697, 0.0023, 0.77], ["O", 0.29, 0.1566, 0.602], ["O", 0.5705, 0.782, 0.912], ["O", 0.3474, 0.1122, 0.8915], ["O", 0.9087, 0.8082, 0.7602], ["Nb", 0.4295, 0.7341, 0.8837], ["O", 0.3213, 0.6679, 0.6028], ["O", 0.2136, 0.3046, 0.811], ["O", 0.9562, 0.6001, 0.7399], ["O", 0.4798, 0.9916, 0.9622], ["O", 0.1649, 0.8254, 0.6001], ["O", 0.64, 0.8542, 0.9644], ["O", 0.1579, 0.7609, 0.964], ["Nb", 0.6228, 0.441, 0.9415], ["O", 0.6799, 0.3536, 0.9652], ["O", 0.3004, 0.3159, 0.6449], ["O", 0.0069, 0.9848, 0.6022], ["Nb", 0.621, 0.7141, 0.8256], ["O", 0.5835, 0.7925, 0.8543], ["O", 0.4352, 0.3969, 0.9172], ["O", 0.7995, 0.6336, 0.9598], ["O", 0.6557, 0.7989, 0.6009], ["O", 0.0751, 0.3272, 0.8634], ["Nb", 0.1401, 0.6132, 0.9409], ["O", 0.8395, 0.3141, 0.7088], ["O", 0.2659, 0.8219, 0.655], ["O", 0.854, 0.1981, 0.9641], ["O", 0.8429, 0.6803, 0.6016], ["O", 0.3255, 0.3201, 0.8607], ["O", 0.5242, 0.5209, 0.7664], ["O", 0.459, 0.9669, 0.603], ["Nb", 0.139, 0.1375, 0.783], ["O", 0.959, 0.0749, 0.7736], ["O", 0.6873, 0.5261, 0.6409], ["O", 0.2381, 0.9508, 0.9274], ["Al", 0.9675, 0.8352, 0.6243], ["O", 0.1711, 0.4808, 0.6425], ["O", 0.9946, 0.0566, 0.9628], ["Nb", 0.3282, 0.4795, 0.6291], ["Nb", 0.1298, 0.0077, 0.9071], ["O", 0.3509, 0.5539, 0.8727], ["O", 0.8661, 0.2043, 0.6006], ["Nb", 0.1576, 0.1366, 0.628], ["O", 0.9906, 0.4946, 0.6022], ["O", 0.8578, 0.4782, 0.834], ["O", 0.9224, 0.6874, 0.8725], ["O", 0.1228, 0.6113, 0.6913], ["O", 0.7027, 0.3736, 0.6007], ["O", 0.2525, 0.2899, 0.7609], ["O", 0.7729, 0.6997, 0.8352], ["Al", 0.8886, 0.6854, 0.9278], ["Nb", 0.9985, 0.2091, 0.944], ["O", 0.9819, 0.933, 0.8135], ["Nb", 0.306, 0.8176, 0.6183], ["Nb", 0.2306, 0.4202, 0.8431], ["O", 0.4896, 0.4677, 0.9635], ["O", 0.8171, 0.8111, 0.6435]]}, "definitions": "The barrier for holes is the channel's valence edge less the insulator's, and that for electrons is the insulator's conduction edge less the channel's. By our own rule, the glass's valence edge passes over one filled level for every 20 anions, which in oxides usually puts it 0.2 to 0.7 eV under the highest, and with nitrogen can put it further. Its conduction edge passes over up to as many empty levels that are spread over fewer than ten atoms.", "run_times": ["r²SCAN and HSE06 on the channel's crystal (4 atoms): 11 s on 16 vCPUs (Intel Xeon).", "melt, quench and vibrations of the glass with PET-MAD, 6 runs (99 atoms): 1,536 to 2,650 s each on 4 vCPUs (AMD EPYC).", "r²SCAN relaxation of the glass in the DFT code, 6 runs (99 atoms): 315 to 1,066 s each on 16 vCPUs (AMD EPYC, Intel Xeon).", "levels of the glass in the DFT code, once with HSE06 and twice with dielectric-dependent PBE0, 6 runs (99 atoms): 378 to 609 s each on 16 vCPUs (AMD EPYC, Intel Xeon).", "melt and quench of the insulator on the channel with PET-MAD, 10 runs (276 atoms): 910 to 1,704 s each on 16 vCPUs (AMD EPYC, Intel Xeon).", "r²SCAN relaxation of the stack in the DFT code, 10 runs (366 atoms): 404 to 1,589 s each on 16 vCPUs (AMD EPYC, Intel Xeon)."]}